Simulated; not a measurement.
{"material": "Nb₆C₅ on diamond(001)", "family": "contacts to diamond", "design": {"semiconductor": "diamond", "face": "(001)", "contact": "Nb6C5", "termination": null}, "name": "Nb₆C₅ on diamond(001)", "semiconductor": "diamond", "semiconductor_face": "(001)", "contact": "Nb6C5", "contact_structure": "relaxed from COD 1536531", "contact_space_group": "C2/m", "spin": "none, so any magnetic order is left out", "terminating_element": null, "segregated_element": null, "method": "Periodic cells of alternating semiconductor and contact, each with two interfaces and its own orientation of the contact, which takes the strain. The learned potential PET-MAD chose each cell's endings and arrangement. Our DFT code then relaxed all but the semiconductor's middle in r²SCAN (PAW, 480 eV). A barrier joins r²SCAN's Fermi level to the bulk's HSE06 band edges through the electrostatic potential in that middle, with spin–orbit coupling in the valence edge. It and the interface energy are means of the cell's two interfaces. The interface energy is against the bulk semiconductor and the strained contact, whose strain energy is the learned potential's, at the chemical potentials given, and against the pure element for any added atoms. A relaxation has settled once its forces are under 0.12 eV/Å and the next step promises under 0.03 eV, or once they are under 0.35 eV/Å and two steps have gained under 0.03 eV.", "check_against_measurements": {"summary": "This method failed its comparison with measurements on such contacts. Against published hole barriers of 38 contacts on bare or terminated diamond, it was 0.62 eV off (root mean square), and 0.31 eV too high on average. The difference between two contacts or terminations was 0.66 eV off, which ties with the 0.67 eV of predicting none. Compounds and interface energies are unchecked. That comparison came before terminated faces were made to keep their order, and a rerun of most of those cases was no better. The calculated gap is 5.30 eV, against a measured 5.47 (as quoted by Baumann and Nemanich, Journal of Applied Physics 83, 2072, 1998). So these values are this method's, and aren't known to be a real contact's.", "properties": {}}, "notes": ["every interface is clean and at 0 K; the search lets the outer 3 to 4 Å of each crystal mix, which for a reactive metal can take up most or all of the contact, as that may be only 11 Å thick", "the search is short and can miss the lowest arrangement, and the barriers have no image lowering or band bending", "the k-mesh is shifted to leave out the zone's centre, so states at a band's very edge aren't sampled; a negative barrier means that the Fermi level lies in the band, and its size is rough", "VASP supplied the band edges' small steps from the k-mesh to the true extrema, and the spin–orbit shift"], "electron_barrier_eV": 4.09, "hole_barrier_eV": 1.2, "hse06_band_gap_eV": 5.3, "interface_energy_J_per_m2": 4.74, "values_are": "means over the cells", "cells_without_a_result": 0, "barrier_standard_error_eV": 0.19, "barrier_standard_error_is": "from these cells' scatter", "chemical_potentials_against_the_elements_eV": {"C": 0.0, "Nb": -1.38}, "cells": [{"contact_face": "(010)", "contact_strains_percent": [3.3, -2.6], "area_angstrom2": 57.1, "formula": "C206Nb32", "electron_barrier_eV": 3.91, "hole_barrier_eV": 1.39, "interface_energy_J_per_m2": 4.63, "k_mesh": [6, 4, 1], "largest_force_eV_per_angstrom": 0.276, "relaxation_settled": true, "thickest_mixed_layer_angstrom": 0.1, "contact_atoms": 59, "contact_atoms_over_3.6_angstrom_from_the_semiconductors": 29, "structure_from_the_learned_potential": {"lattice_angstrom": [[2.518, 5.035, 0.0], [-10.071, 2.518, 0.0], [4.634, -0.924, 30.685]], "species": ["C", "C", "C", "Nb", "Nb", "Nb", "Nb", "Nb", "C", "Nb", "C", "Nb", "Nb", "C", "C", "Nb", "Nb", "Nb", "C", "C", "Nb", "C", "C", "C", "C", "C", "C", "C", "C", "C", "C", "C", "C", "C", "C", "C", "C", "C", "C", "C", "C", "C", "C", "C", "C", "C", "C", "C", "C", "C", "C", "C", "C", "C", "C", "C", "C", "C", "C", "C", "C", "C", "C", "C", "C", "C", "C", "C", "C", "C", "C", "C", "C", "C", "C", "C", "C", "C", "C", "C", "C", "C", "C", "C", "C", "C", "C", "C", "C", "C", "C", "C", "C", "C", "C", "C", "C", "C", "C", "C", "C", "C", "C", "C", "C", "C", "C", "C", "C", "C", "C", "C", "C", "C", "C", "C", "C", "C", "C", "C", "C", "C", "C", "C", "C", "C", "C", "C", "C", "C", "C", "C", "C", "C", "C", "C", "C", "C", "C", "C", "C", "C", "C", "C", "C", "C", "C", "C", "C", "C", "C", "C", "C", "C", "C", "C", "C", "C", "C", "C", "C", "C", "C", "C", "C", "C", "C", "C", "C", "C", "C", "C", "C", "C", "C", "C", "C", "C", "C", "C", "C", "C", "C", "C", "C", "C", "C", "C", "C", "C", "C", "C", "C", "C", "C", "C", "C", "C", "C", "C", "Nb", "Nb", "C", "C", "Nb", "Nb", "C", "Nb", "Nb", "C", "C", "C", "C", "Nb", "Nb", "Nb", "C", "Nb", "Nb", "Nb", "C", "C", "C", "C", "C", "C", "Nb", "Nb", "Nb", "Nb", "Nb", "Nb", "Nb", "Nb", "C", "C", "C", "C"], "cartesian_positions_angstrom": [[0.956, 2.78, -14.45], [-5.918, 5.905, -14.484], [-2.179, 2.161, -14.441], [-5.602, 3.805, -14.467], [0.565, 4.987, -14.461], [-8.746, 3.087, -14.481], [-2.517, 4.262, -14.403], [-7.501, 5.651, -13.051], [-0.301, 0.299, -13.002], [-0.716, 2.403, -12.882], [-7.252, 3.425, -12.932], [-3.727, 1.76, -12.817], [-4.395, 6.213, -12.815], [-4.028, 3.994, -12.775], [-0.935, 4.568, -12.743], [-5.684, 3.55, -11.522], [0.74, 4.883, -11.445], [-8.806, 3.216, -11.394], [-5.259, 1.43, -11.261], [-2.363, 1.952, -11.174], [-2.468, 4.246, -11.188], [-5.73, 6.14, -11.12], [-7.219, 6.331, -10.94], [-2.478, 1.328, -9.869], [-2.584, 6.241, -9.854], [0.02, 1.699, -9.753], [0.0, 3.352, -9.755], [-5.14, 5.802, -9.683], [-7.528, 4.169, -9.684], [-7.522, 5.798, -9.622], [-5.006, 4.211, -9.612], [-3.781, 1.279, -9.034], [-3.81, 6.251, -8.947], [-1.248, 1.312, -8.967], [-1.197, 3.724, -8.919], [-8.806, 3.831, -8.896], [1.274, 3.673, -8.885], [-3.829, 3.853, -8.852], [-6.312, 3.833, -8.835], [-6.305, 6.154, -8.781], [-1.236, 5.022, -8.098], [-3.799, 2.547, -8.071], [1.295, 5.029, -8.076], [-6.324, 2.518, -8.056], [-8.813, 2.492, -8.049], [-1.314, 2.52, -8.001], [-3.726, 5.044, -7.966], [-8.816, 5.023, -7.904], [-6.29, 5.01, -7.847], [0.017, 5.036, -7.177], [-5.053, 2.513, -7.139], [-7.543, 7.55, -7.143], [-2.548, 2.519, -7.137], [-2.483, 5.04, -7.133], [-7.561, 2.514, -7.128], [-0.019, 2.514, -7.094], [-5.019, 5.034, -7.045], [-7.558, 5.012, -7.024], [-2.519, 1.25, -6.258], [-5.017, 1.256, -6.244], [-2.512, 3.776, -6.237], [-0.01, 3.782, -6.239], [-0.011, 1.254, -6.227], [-5.023, 3.769, -6.213], [-5.026, 6.298, -6.206], [-7.566, 3.755, -6.192], [-7.561, 6.298, -6.205], [-3.768, 1.257, -5.353], [-1.266, 1.248, -5.345], [-1.26, 3.781, -5.342], [-3.77, 3.763, -5.338], [1.247, 3.784, -5.333], [-3.764, 6.301, -5.335], [-8.821, 3.764, -5.322], [-6.291, 3.765, -5.33], [-6.294, 6.301, -5.321], [-1.256, 2.513, -4.456], [-1.261, 5.036, -4.453], [-3.765, 2.51, -4.45], [-3.773, 5.03, -4.454], [1.251, 5.032, -4.442], [1.253, 2.516, -4.443], [-6.288, 2.519, -4.442], [-6.296, 5.03, -4.444], [-8.816, 2.517, -4.432], [-7.553, 2.518, -3.561], [-7.553, 5.036, -3.561], [-5.036, 2.518, -3.561], [-5.036, 5.036, -3.561], [-2.518, 2.518, -3.561], [-2.518, 5.036, -3.561], [0.0, 0.0, -3.561], [0.0, 2.518, -3.561], [0.0, 5.036, -3.561], [-7.553, 3.777, -2.67], [-7.553, 6.294, -2.67], [-5.036, 3.777, -2.67], [-5.036, 6.294, -2.67], [-2.518, 3.777, -2.67], [-5.036, 1.259, -2.67], [0.0, 1.259, -2.67], [0.0, 3.777, -2.67], [-2.518, 1.259, -2.67], [-3.777, 6.294, -1.78], [-6.294, 3.777, -1.78], [-3.777, 1.259, -1.78], [-3.777, 3.777, -1.78], [-1.259, 1.259, -1.78], [-1.259, 3.777, -1.78], [-6.294, 6.294, -1.78], [-8.812, 3.777, -1.78], [1.259, 3.777, -1.78], [-6.294, 2.518, -0.89], [-6.294, 5.036, -0.89], [-3.777, 2.518, -0.89], [-3.777, 5.036, -0.89], [-1.259, 2.518, -0.89], [-1.259, 5.036, -0.89], [-8.812, 2.518, -0.89], [1.259, 2.518, -0.89], [1.259, 5.036, -0.89], [-2.518, 5.036, 0.0], [-5.036, 2.518, 0.0], [0.0, 5.036, 0.0], [-2.518, 2.518, 0.0], [0.0, 0.0, 0.0], [0.0, 2.518, 0.0], [-5.036, 5.036, 0.0], [-7.553, 2.518, 0.0], [-7.553, 5.036, 0.0], [-2.518, 6.294, 0.89], [-5.036, 3.777, 0.89], [-2.518, 1.259, 0.89], [-2.518, 3.777, 0.89], [0.0, 1.259, 0.89], [0.0, 3.777, 0.89], [-5.036, 6.294, 0.89], [-7.553, 3.777, 0.89], [-7.553, 6.294, 0.89], [-1.259, 3.777, 1.78], [-3.777, 1.259, 1.78], [1.259, 3.777, 1.78], [-1.259, 1.259, 1.78], [-6.294, 6.294, 1.78], [-8.812, 3.777, 1.78], [-3.777, 3.777, 1.78], [-3.777, 6.294, 1.78], [-6.294, 3.777, 1.78], [-1.259, 5.036, 2.67], [-3.777, 2.518, 2.67], [1.259, 5.036, 2.67], [-1.259, 2.518, 2.67], [-8.812, 2.518, 2.67], [1.259, 2.518, 2.67], [-3.777, 5.036, 2.67], [-6.294, 2.518, 2.67], [-6.294, 5.036, 2.67], [0.0, 2.518, 3.561], [0.0, 5.036, 3.561], [-7.553, 5.036, 3.561], [0.0, 0.0, 3.561], [-5.036, 5.036, 3.561], [-7.553, 2.518, 3.561], [-2.518, 2.518, 3.561], [-2.518, 5.036, 3.561], [-5.036, 2.518, 3.561], [-5.022, 6.296, 4.415], [-7.573, 6.294, 4.419], [-0.025, 3.774, 4.432], [-5.021, 1.257, 4.429], [-7.561, 3.778, 4.464], [-5.048, 3.781, 4.465], [0.004, 1.253, 4.466], [-2.509, 1.251, 4.476], [-2.526, 3.788, 4.465], [-6.295, 6.291, 5.261], [-3.73, 6.298, 5.289], [1.204, 3.777, 5.286], [-6.321, 3.791, 5.37], [-8.798, 3.76, 5.373], [-3.797, 3.806, 5.368], [-1.242, 1.229, 5.381], [-1.264, 3.795, 5.398], [-3.78, 1.236, 5.396], [-3.784, 5.107, 6.205], [-8.795, 5.064, 6.207], [-6.318, 2.492, 6.21], [1.247, 4.956, 6.22], [-6.304, 5.118, 6.238], [-8.813, 2.425, 6.244], [-3.808, 2.531, 6.274], [-1.239, 2.511, 6.285], [-1.265, 5.033, 6.311], [-7.547, 5.444, 7.066], [-4.973, 5.523, 7.066], [-7.565, 2.114, 7.067], [-7.618, 7.059, 7.077], [0.065, 2.532, 7.086], [-5.106, 2.512, 7.085], [-2.532, 2.516, 7.118], [-2.794, 4.721, 8.294], [0.198, 5.347, 8.293], [0.285, 3.108, 8.373], [-5.334, 1.932, 8.364], [-5.932, 4.061, 8.502], [-9.191, 3.512, 8.509], [-2.518, 2.52, 8.519], [-7.842, 6.029, 9.474], [-4.699, 6.622, 9.633], [-1.274, 5.014, 9.887], [-0.71, 0.596, 9.875], [-4.404, 4.425, 9.899], [-7.611, 3.815, 9.902], [-1.049, 2.796, 9.983], [-4.085, 2.191, 10.042], [-9.183, 3.289, 11.444], [-6.392, 6.282, 11.334], [0.302, 5.394, 11.484], [-2.831, 4.694, 11.479], [-6.098, 4.137, 11.46], [-5.785, 1.855, 11.415], [-2.544, 2.465, 11.584], [-7.627, 3.758, 13.03], [-1.276, 4.99, 13.062], [-4.471, 4.372, 13.048], [-0.659, 0.581, 13.063], [-4.165, 2.177, 13.064], [-7.849, 5.99, 13.153], [-4.78, 6.56, 12.971], [-1.04, 2.737, 13.176], [-6.025, 4.055, 14.667], [0.207, 5.263, 14.557], [-2.888, 4.722, 14.58], [-9.098, 3.474, 14.54], [-5.775, 1.848, 14.613], [0.607, 3.113, 14.649], [-6.391, 6.269, 14.628], [-2.547, 2.475, 14.642]]}, "structure_relaxed_in_r2scan": {"lattice_angstrom": [[2.518, 5.035, 0.0], [-10.071, 2.518, 0.0], [4.569, -0.899, 30.755]], "species": ["C", "C", "C", "Nb", "Nb", "Nb", "Nb", "Nb", "C", "Nb", "C", "Nb", "Nb", "C", "C", "Nb", "Nb", "Nb", "C", "C", "Nb", "C", "C", "C", "C", "C", "C", "C", "C", "C", "C", "C", "C", "C", "C", "C", "C", "C", "C", "C", "C", "C", "C", "C", "C", "C", "C", "C", "C", "C", "C", "C", "C", "C", "C", "C", "C", "C", "C", "C", "C", "C", "C", "C", "C", "C", "C", "C", "C", "C", "C", "C", "C", "C", "C", "C", "C", "C", "C", "C", "C", "C", "C", "C", "C", "C", "C", "C", "C", "C", "C", "C", "C", "C", "C", "C", "C", "C", "C", "C", "C", "C", "C", "C", "C", "C", "C", "C", "C", "C", "C", "C", "C", "C", "C", "C", "C", "C", "C", "C", "C", "C", "C", "C", "C", "C", "C", "C", "C", "C", "C", "C", "C", "C", "C", "C", "C", "C", "C", "C", "C", "C", "C", "C", "C", "C", "C", "C", "C", "C", "C", "C", "C", "C", "C", "C", "C", "C", "C", "C", "C", "C", "C", "C", "C", "C", "C", "C", "C", "C", "C", "C", "C", "C", "C", "C", "C", "C", "C", "C", "C", "C", "C", "C", "C", "C", "C", "C", "C", "C", "C", "C", "C", "C", "C", "C", "C", "C", "C", "C", "Nb", "Nb", "C", "C", "Nb", "Nb", "C", "Nb", "Nb", "C", "C", "C", "C", "Nb", "Nb", "Nb", "C", "Nb", "Nb", "Nb", "C", "C", "C", "C", "C", "C", "Nb", "Nb", "Nb", "Nb", "Nb", "Nb", "Nb", "Nb", "C", "C", "C", "C"], "cartesian_positions_angstrom": [[1.001, 2.758, -14.496], [-5.882, 5.905, -14.523], [-2.144, 2.142, -14.496], [-5.553, 3.815, -14.52], [0.611, 5.0, -14.5], [-8.682, 3.05, -14.516], [-2.468, 4.234, -14.454], [-7.464, 5.619, -13.103], [-0.255, 0.267, -13.051], [-0.655, 2.35, -12.947], [-7.219, 3.416, -12.946], [-3.694, 1.78, -12.854], [-4.355, 6.229, -12.862], [-3.976, 4.003, -12.838], [-0.882, 4.579, -12.802], [-5.614, 3.562, -11.585], [0.771, 4.875, -11.467], [-8.792, 3.233, -11.366], [-5.23, 1.481, -11.269], [-2.329, 1.956, -11.209], [-2.426, 4.307, -11.309], [-5.714, 6.151, -11.141], [-7.214, 6.332, -10.988], [-2.474, 1.309, -9.904], [-2.575, 6.234, -9.869], [0.021, 1.705, -9.765], [-0.014, 3.361, -9.752], [-5.135, 5.818, -9.704], [-7.533, 4.182, -9.705], [-7.525, 5.812, -9.646], [-5.013, 4.226, -9.619], [-3.775, 1.272, -9.065], [-3.805, 6.26, -8.972], [-1.25, 1.312, -8.975], [-1.182, 3.73, -8.89], [-8.816, 3.838, -8.887], [1.273, 3.68, -8.898], [-3.842, 3.857, -8.839], [-6.312, 3.847, -8.848], [-6.309, 6.164, -8.792], [-1.234, 5.037, -8.1], [-3.785, 2.542, -8.092], [1.275, 5.028, -8.094], [-6.315, 2.525, -8.073], [-8.818, 2.501, -8.049], [-1.312, 2.526, -8.012], [-3.722, 5.059, -7.983], [-8.825, 5.027, -7.911], [-6.294, 5.014, -7.85], [0.012, 5.041, -7.174], [-5.041, 2.517, -7.165], [-7.561, 7.542, -7.156], [-2.54, 2.526, -7.146], [-2.485, 5.049, -7.14], [-7.558, 2.516, -7.142], [-0.021, 2.507, -7.089], [-5.016, 5.034, -7.056], [-7.567, 5.023, -7.034], [-2.53, 1.262, -6.262], [-5.013, 1.267, -6.254], [-2.516, 3.782, -6.246], [-0.011, 3.784, -6.242], [-0.017, 1.24, -6.233], [-5.021, 3.765, -6.224], [-5.022, 6.304, -6.218], [-7.563, 3.759, -6.202], [-7.561, 6.303, -6.208], [-3.772, 1.264, -5.348], [-1.273, 1.254, -5.352], [-1.263, 3.781, -5.348], [-3.768, 3.778, -5.34], [1.247, 3.785, -5.339], [-3.761, 6.306, -5.346], [-8.825, 3.763, -5.331], [-6.29, 3.764, -5.334], [-6.293, 6.302, -5.333], [-1.259, 2.516, -4.458], [-1.262, 5.037, -4.456], [-3.769, 2.522, -4.453], [-3.774, 5.043, -4.454], [1.251, 5.036, -4.452], [1.255, 2.517, -4.451], [-6.287, 2.518, -4.445], [-6.294, 5.034, -4.449], [-8.815, 2.515, -4.442], [-7.553, 2.518, -3.561], [-7.553, 5.036, -3.561], [-5.036, 2.518, -3.561], [-5.036, 5.036, -3.561], [-2.518, 2.518, -3.561], [-2.518, 5.036, -3.561], [0.0, 0.0, -3.561], [0.0, 2.518, -3.561], [0.0, 5.036, -3.561], [-7.553, 3.777, -2.67], [-7.553, 6.294, -2.67], [-5.036, 3.777, -2.67], [-5.036, 6.294, -2.67], [-2.518, 3.777, -2.67], [-5.036, 1.259, -2.67], [0.0, 1.259, -2.67], [0.0, 3.777, -2.67], [-2.518, 1.259, -2.67], [-3.777, 6.294, -1.78], [-6.294, 3.777, -1.78], [-3.777, 1.259, -1.78], [-3.777, 3.777, -1.78], [-1.259, 1.259, -1.78], [-1.259, 3.777, -1.78], [-6.294, 6.294, -1.78], [-8.812, 3.777, -1.78], [1.259, 3.777, -1.78], [-6.294, 2.518, -0.89], [-6.294, 5.036, -0.89], [-3.777, 2.518, -0.89], [-3.777, 5.036, -0.89], [-1.259, 2.518, -0.89], [-1.259, 5.036, -0.89], [-8.812, 2.518, -0.89], [1.259, 2.518, -0.89], [1.259, 5.036, -0.89], [-2.518, 5.036, 0.0], [-5.036, 2.518, 0.0], [0.0, 5.036, 0.0], [-2.518, 2.518, 0.0], [0.0, 0.0, 0.0], [0.0, 2.518, 0.0], [-5.036, 5.036, 0.0], [-7.553, 2.518, 0.0], [-7.553, 5.036, 0.0], [-2.518, 6.294, 0.89], [-5.036, 3.777, 0.89], [-2.518, 1.259, 0.89], [-2.518, 3.777, 0.89], [0.0, 1.259, 0.89], [0.0, 3.777, 0.89], [-5.036, 6.294, 0.89], [-7.553, 3.777, 0.89], [-7.553, 6.294, 0.89], [-1.259, 3.777, 1.78], [-3.777, 1.259, 1.78], [1.259, 3.777, 1.78], [-1.259, 1.259, 1.78], [-6.294, 6.294, 1.78], [-8.812, 3.777, 1.78], [-3.777, 3.777, 1.78], [-3.777, 6.294, 1.78], [-6.294, 3.777, 1.78], [-1.259, 5.036, 2.67], [-3.777, 2.518, 2.67], [1.259, 5.036, 2.67], [-1.259, 2.518, 2.67], [-8.812, 2.518, 2.67], [1.259, 2.518, 2.67], [-3.777, 5.036, 2.67], [-6.294, 2.518, 2.67], [-6.294, 5.036, 2.67], [0.0, 2.518, 3.561], [0.0, 5.036, 3.561], [-7.553, 5.036, 3.561], [0.0, 0.0, 3.561], [-5.036, 5.036, 3.561], [-7.553, 2.518, 3.561], [-2.518, 2.518, 3.561], [-2.518, 5.036, 3.561], [-5.036, 2.518, 3.561], [-5.028, 6.297, 4.414], [-7.561, 6.293, 4.417], [-0.015, 3.776, 4.434], [-5.02, 1.259, 4.433], [-7.555, 3.776, 4.464], [-5.055, 3.781, 4.467], [0.015, 1.253, 4.472], [-2.508, 1.251, 4.477], [-2.534, 3.785, 4.476], [-6.293, 6.294, 5.268], [-3.735, 6.299, 5.282], [1.219, 3.776, 5.288], [-6.323, 3.787, 5.378], [-8.786, 3.764, 5.383], [-3.809, 3.796, 5.375], [-1.235, 1.241, 5.379], [-1.257, 3.797, 5.386], [-3.783, 1.239, 5.389], [-3.806, 5.11, 6.184], [-8.799, 5.068, 6.21], [-6.314, 2.485, 6.208], [1.281, 4.965, 6.197], [-6.307, 5.113, 6.236], [-8.803, 2.435, 6.243], [-3.808, 2.518, 6.284], [-1.234, 2.52, 6.283], [-1.251, 5.035, 6.29], [-7.547, 5.449, 7.085], [-4.966, 5.508, 7.054], [-7.56, 2.104, 7.078], [-7.62, 7.075, 7.073], [0.066, 2.521, 7.088], [-5.11, 2.518, 7.093], [-2.523, 2.522, 7.095], [-2.824, 4.699, 8.286], [0.207, 5.358, 8.32], [0.304, 3.127, 8.382], [-5.386, 1.926, 8.381], [-5.926, 4.047, 8.499], [-9.248, 3.554, 8.533], [-2.543, 2.53, 8.503], [-7.824, 6.028, 9.537], [-4.71, 6.62, 9.642], [-1.292, 5.017, 9.882], [-0.712, 0.595, 9.91], [-4.44, 4.422, 9.917], [-7.604, 3.792, 9.896], [-1.054, 2.818, 9.985], [-4.086, 2.195, 10.035], [-9.207, 3.298, 11.473], [-6.411, 6.286, 11.404], [0.282, 5.414, 11.515], [-2.874, 4.679, 11.502], [-6.131, 4.165, 11.501], [-5.794, 1.86, 11.453], [-2.547, 2.481, 11.564], [-7.635, 3.791, 13.04], [-1.326, 5.01, 13.072], [-4.481, 4.404, 13.053], [-0.694, 0.596, 13.095], [-4.145, 2.197, 13.071], [-7.883, 6.004, 13.212], [-4.793, 6.61, 13.015], [-1.085, 2.749, 13.182], [-6.04, 4.069, 14.664], [0.163, 5.27, 14.573], [-2.914, 4.738, 14.601], [-9.105, 3.481, 14.532], [-5.769, 1.873, 14.648], [0.565, 3.124, 14.667], [-6.398, 6.29, 14.673], [-2.573, 2.486, 14.663]]}}, {"contact_face": "(010)", "contact_strains_percent": [3.5, -2.7], "area_angstrom2": 57.1, "formula": "C230Nb36", "electron_barrier_eV": 4.28, "hole_barrier_eV": 1.02, "interface_energy_J_per_m2": 4.85, "k_mesh": [6, 4, 1], "largest_force_eV_per_angstrom": 0.239, "relaxation_settled": true, "thickest_mixed_layer_angstrom": 0.0, "contact_atoms": 66, "contact_atoms_over_3.6_angstrom_from_the_semiconductors": 34, "structure_from_the_learned_potential": {"lattice_angstrom": [[-5.035, -2.518, 0.0], [2.518, -10.071, 0.0], [-0.035, 1.239, 34.626]], "species": ["C", "C", "Nb", "C", "C", "Nb", "Nb", "Nb", "Nb", "C", "Nb", "C", "Nb", "C", "C", "Nb", "Nb", "Nb", "Nb", "Nb", "C", "C", "C", "C", "C", "C", "C", "C", "C", "C", "C", "C", "C", "C", "C", "C", "C", "C", "C", "C", "C", "C", "C", "C", "C", "C", "C", "C", "C", "C", "C", "C", "C", "C", "C", "C", "C", "C", "C", "C", "C", "C", "C", "C", "C", "C", "C", "C", "C", "C", "C", "C", "C", "C", "C", "C", "C", "C", "C", "C", "C", "C", "C", "C", "C", "C", "C", "C", "C", "C", "C", "C", "C", "C", "C", "C", "C", "C", "C", "C", "C", "C", "C", "C", "C", "C", "C", "C", "C", "C", "C", "C", "C", "C", "C", "C", "C", "C", "C", "C", "C", "C", "C", "C", "C", "C", "C", "C", "C", "C", "C", "C", "C", "C", "C", "C", "C", "C", "C", "C", "C", "C", "C", "C", "C", "C", "C", "C", "C", "C", "C", "C", "C", "C", "C", "C", "C", "C", "C", "C", "C", "C", "C", "C", "C", "C", "C", "C", "C", "C", "C", "C", "C", "C", "C", "C", "C", "C", "C", "C", "C", "C", "C", "C", "C", "C", "C", "C", "C", "C", "C", "C", "C", "C", "C", "C", "C", "C", "C", "C", "C", "C", "C", "C", "C", "C", "C", "C", "C", "C", "C", "C", "C", "C", "C", "C", "C", "C", "C", "C", "C", "C", "C", "C", "C", "C", "Nb", "Nb", "Nb", "Nb", "Nb", "C", "Nb", "C", "C", "Nb", "C", "Nb", "Nb", "Nb", "C", "Nb", "Nb", "C", "C", "C", "C", "C", "Nb", "Nb", "Nb", "Nb", "Nb", "Nb", "Nb", "Nb", "C", "C", "C", "C", "Nb", "Nb", "Nb", "Nb", "C", "C"], "cartesian_positions_angstrom": [[1.585, -7.87, -13.73], [-2.172, -4.092, -13.712], [-4.411, -3.792, -13.7], [-1.549, -0.94, -13.702], [-2.817, -7.226, -13.688], [-1.205, -10.647, -13.661], [0.058, -4.33, -13.637], [-0.651, -7.589, -13.64], [-3.198, -8.846, -12.272], [-0.338, -5.975, -12.19], [-2.422, -5.536, -12.19], [-0.963, -9.043, -12.146], [1.264, -9.443, -12.115], [-4.06, -2.16, -12.099], [0.388, -2.882, -12.087], [-1.846, -2.498, -12.092], [-4.388, -3.766, -10.749], [-1.162, -10.618, -10.699], [0.104, -4.501, -10.635], [-0.73, -7.52, -10.552], [-1.532, -1.014, -10.397], [-1.99, -3.936, -10.378], [1.37, -8.105, -10.278], [1.207, -6.607, -10.098], [-1.351, -3.822, -9.036], [-1.053, -1.203, -8.99], [-3.375, -6.324, -8.895], [-1.71, -6.324, -8.883], [1.75, -8.701, -8.832], [-1.663, -8.836, -8.821], [-3.291, -8.837, -8.769], [-4.006, -3.774, -8.754], [-1.674, -11.34, -8.754], [-1.268, -2.53, -8.164], [-1.332, -5.051, -8.103], [1.323, -10.033, -8.084], [-1.32, -7.565, -8.017], [-3.755, -5.061, -8.03], [-3.666, -7.56, -8.021], [-3.849, -2.517, -7.975], [-1.326, -10.069, -7.97], [1.395, -7.533, -7.921], [0.007, -5.06, -7.218], [0.005, -10.052, -7.199], [0.023, -7.553, -7.178], [-2.529, -2.492, -7.178], [-0.022, -2.572, -7.173], [-2.525, -5.001, -7.102], [2.492, -10.088, -7.05], [-2.515, -7.548, -7.025], [-2.498, -10.062, -6.974], [-0.013, -3.799, -6.277], [0.011, -11.323, -6.27], [0.003, -8.807, -6.262], [0.001, -6.294, -6.278], [-2.522, -3.756, -6.249], [-0.022, -1.289, -6.238], [-2.515, -6.28, -6.206], [-2.515, -11.34, -6.167], [-2.506, -8.799, -6.15], [-1.267, -3.774, -5.361], [-1.266, -1.275, -5.355], [-3.785, -6.294, -5.348], [-3.784, -3.774, -5.352], [-1.254, -6.285, -5.342], [-1.244, -11.334, -5.335], [1.245, -6.291, -5.326], [1.25, -8.817, -5.326], [-1.24, -8.802, -5.322], [-3.782, -5.034, -4.456], [-1.26, -2.52, -4.46], [-3.773, -2.517, -4.45], [1.253, -10.083, -4.457], [-1.251, -5.026, -4.455], [-1.247, -7.549, -4.443], [1.248, -5.033, -4.45], [1.248, -7.554, -4.444], [-1.245, -10.071, -4.446], [-2.518, -10.071, -3.561], [-2.518, -7.553, -3.561], [-2.518, -5.036, -3.561], [-2.518, -2.518, -3.561], [0.0, -10.071, -3.561], [0.0, -7.553, -3.561], [0.0, -5.036, -3.561], [0.0, -2.518, -3.561], [2.518, -10.071, -3.561], [-2.518, -8.812, -2.67], [-2.518, -6.294, -2.67], [-2.518, -3.777, -2.67], [-2.518, -1.259, -2.67], [0.0, -8.812, -2.67], [0.0, -6.294, -2.67], [0.0, -3.777, -2.67], [0.0, -1.259, -2.67], [-2.518, -11.33, -2.67], [-1.259, -11.33, -1.78], [-1.259, -8.812, -1.78], [-1.259, -6.294, -1.78], [-1.259, -3.777, -1.78], [-1.259, -1.259, -1.78], [1.259, -8.812, -1.78], [1.259, -6.294, -1.78], [-3.777, -6.294, -1.78], [-3.777, -3.777, -1.78], [-1.259, -10.071, -0.89], [-1.259, -7.553, -0.89], [-1.259, -5.036, -0.89], [-1.259, -2.518, -0.89], [1.259, -10.071, -0.89], [1.259, -7.553, -0.89], [1.259, -5.036, -0.89], [-3.777, -5.036, -0.89], [-3.777, -2.518, -0.89], [-2.518, -2.518, 0.0], [0.0, -10.071, 0.0], [0.0, -7.553, 0.0], [0.0, -5.036, 0.0], [0.0, -2.518, 0.0], [2.518, -10.071, 0.0], [-2.518, -10.071, 0.0], [-2.518, -7.553, 0.0], [-2.518, -5.036, 0.0], [0.0, -11.33, 0.89], [0.0, -8.812, 0.89], [0.0, -6.294, 0.89], [0.0, -3.777, 0.89], [0.0, -1.259, 0.89], [-2.518, -11.33, 0.89], [-2.518, -8.812, 0.89], [-2.518, -6.294, 0.89], [-2.518, -3.777, 0.89], [-1.259, -3.777, 1.78], [-1.259, -1.259, 1.78], [1.259, -8.812, 1.78], [1.259, -6.294, 1.78], [-3.777, -6.294, 1.78], [-3.777, -3.777, 1.78], [-1.259, -11.33, 1.78], [-1.259, -8.812, 1.78], [-1.259, -6.294, 1.78], [-1.259, -2.518, 2.67], [1.259, -10.071, 2.67], [1.259, -7.553, 2.67], [1.259, -5.036, 2.67], [-3.777, -5.036, 2.67], [-3.777, -2.518, 2.67], [-1.259, -10.071, 2.67], [-1.259, -7.553, 2.67], [-1.259, -5.036, 2.67], [0.0, -5.036, 3.561], [0.0, -2.518, 3.561], [2.518, -10.071, 3.561], [-2.518, -10.071, 3.561], [-2.518, -7.553, 3.561], [-2.518, -5.036, 3.561], [-2.518, -2.518, 3.561], [0.0, -10.071, 3.561], [0.0, -7.553, 3.561], [0.006, -6.292, 4.442], [-0.007, -3.773, 4.446], [0.004, -8.816, 4.446], [-2.519, -1.267, 4.453], [-2.514, -11.327, 4.449], [-2.518, -6.292, 4.453], [-0.006, -1.258, 4.452], [-2.517, -8.81, 4.453], [-2.521, -3.778, 4.457], [-1.249, -8.812, 5.328], [-3.796, -6.289, 5.332], [1.252, -6.295, 5.335], [-1.255, -11.336, 5.341], [-1.241, -6.294, 5.324], [-1.26, -1.262, 5.347], [-1.254, -3.777, 5.344], [1.26, -8.816, 5.336], [-3.79, -3.781, 5.343], [-1.241, -7.545, 6.208], [1.243, -5.027, 6.215], [1.259, -7.563, 6.22], [-1.246, -10.073, 6.211], [-1.249, -5.038, 6.224], [-3.787, -2.526, 6.236], [1.257, -10.076, 6.234], [-3.8, -5.04, 6.23], [-1.26, -2.516, 6.246], [-2.507, -7.547, 7.036], [-2.52, -5.035, 7.063], [-2.509, -10.093, 7.068], [-2.519, -2.498, 7.116], [0.012, -10.044, 7.13], [0.01, -7.544, 7.143], [-0.021, -0.033, 7.14], [-0.008, -5.031, 7.166], [-0.022, -2.529, 7.184], [-2.497, -8.811, 7.862], [-2.519, -6.293, 7.903], [-2.528, -3.788, 7.937], [-2.526, -11.383, 7.987], [-0.005, -11.258, 8.012], [0.012, -6.291, 8.064], [0.004, -8.776, 8.066], [-0.018, -1.289, 8.111], [-0.018, -3.787, 8.112], [1.396, -6.277, 8.808], [-1.32, -8.809, 8.854], [-1.274, -11.33, 8.852], [-3.682, -6.304, 8.9], [-3.719, -3.805, 8.909], [-1.337, -6.306, 8.909], [-1.393, -3.8, 8.967], [1.312, -8.781, 8.996], [-1.338, -1.232, 9.053], [-1.661, -10.085, 9.635], [-3.443, -2.516, 9.647], [-3.309, -7.575, 9.648], [-1.678, -7.579, 9.709], [1.751, -7.445, 9.719], [-1.74, -5.069, 9.763], [-3.388, -5.074, 9.769], [-1.843, -2.544, 9.816], [1.268, -10.007, 9.919], [1.17, -5.35, 10.971], [1.349, -6.851, 11.164], [0.936, -9.862, 11.308], [-1.974, -2.739, 11.364], [-0.759, -6.288, 11.458], [0.046, -3.322, 11.583], [-4.379, -2.544, 11.605], [-1.301, -9.413, 11.624], [1.163, -8.278, 12.894], [0.346, -1.646, 12.958], [-1.847, -1.225, 12.917], [-1.601, -11.036, 13.014], [-1.007, -7.823, 13.024], [-2.506, -4.383, 12.986], [-0.375, -4.743, 13.083], [-3.203, -7.6, 13.092], [-0.748, -6.275, 14.562], [0.095, -3.164, 14.585], [-2.852, -5.996, 14.57], [-1.174, -9.469, 14.604], [-4.516, -2.534, 14.612], [0.933, -9.774, 14.591], [-1.589, -11.036, 16.151], [-0.328, -4.727, 16.169], [0.3, -1.591, 16.189], [-0.956, -7.881, 16.183], [-2.516, -4.475, 16.241], [1.254, -8.261, 16.257], [-1.914, -1.214, 16.258], [-3.182, -7.518, 16.27], [-1.286, -9.411, 17.667], [-0.032, -3.097, 17.674], [-4.402, -2.577, 17.678], [-0.631, -6.367, 17.661], [0.929, -9.774, 17.747], [-2.845, -5.989, 17.744], [-2.218, -2.852, 17.771], [1.558, -6.627, 17.766], [1.149, -8.175, 19.353], [-2.64, -4.413, 19.341], [-1.808, -1.293, 19.359], [-3.049, -7.58, 19.303], [-0.96, -7.878, 19.319], [0.301, -1.586, 19.328]]}, "structure_relaxed_in_r2scan": {"lattice_angstrom": [[-5.035, -2.518, 0.0], [2.518, -10.071, 0.0], [0.05, 1.186, 34.632]], "species": ["C", "C", "Nb", "C", "C", "Nb", "Nb", "Nb", "Nb", "C", "Nb", "C", "Nb", "C", "C", "Nb", "Nb", "Nb", "Nb", "Nb", "C", "C", "C", "C", "C", "C", "C", "C", "C", "C", "C", "C", "C", "C", "C", "C", "C", "C", "C", "C", "C", "C", "C", "C", "C", "C", "C", "C", "C", "C", "C", "C", "C", "C", "C", "C", "C", "C", "C", "C", "C", "C", "C", "C", "C", "C", "C", "C", "C", "C", "C", "C", "C", "C", "C", "C", "C", "C", "C", "C", "C", "C", "C", "C", "C", "C", "C", "C", "C", "C", "C", "C", "C", "C", "C", "C", "C", "C", "C", "C", "C", "C", "C", "C", "C", "C", "C", "C", "C", "C", "C", "C", "C", "C", "C", "C", "C", "C", "C", "C", "C", "C", "C", "C", "C", "C", "C", "C", "C", "C", "C", "C", "C", "C", "C", "C", "C", "C", "C", "C", "C", "C", "C", "C", "C", "C", "C", "C", "C", "C", "C", "C", "C", "C", "C", "C", "C", "C", "C", "C", "C", "C", "C", "C", "C", "C", "C", "C", "C", "C", "C", "C", "C", "C", "C", "C", "C", "C", "C", "C", "C", "C", "C", "C", "C", "C", "C", "C", "C", "C", "C", "C", "C", "C", "C", "C", "C", "C", "C", "C", "C", "C", "C", "C", "C", "C", "C", "C", "C", "C", "C", "C", "C", "C", "C", "C", "C", "C", "C", "C", "C", "C", "C", "C", "C", "C", "Nb", "Nb", "Nb", "Nb", "Nb", "C", "Nb", "C", "C", "Nb", "C", "Nb", "Nb", "Nb", "C", "Nb", "Nb", "C", "C", "C", "C", "C", "Nb", "Nb", "Nb", "Nb", "Nb", "Nb", "Nb", "Nb", "C", "C", "C", "C", "Nb", "Nb", "Nb", "Nb", "C", "C"], "cartesian_positions_angstrom": [[1.552, -7.861, -13.746], [-2.185, -4.084, -13.74], [-4.413, -3.774, -13.66], [-1.573, -0.938, -13.724], [-2.822, -7.213, -13.712], [-1.254, -10.691, -13.655], [0.03, -4.304, -13.615], [-0.659, -7.604, -13.618], [-3.202, -8.824, -12.309], [-0.334, -5.962, -12.202], [-2.415, -5.547, -12.207], [-0.996, -9.075, -12.148], [1.208, -9.448, -12.124], [-4.105, -2.196, -12.123], [0.373, -2.825, -12.081], [-1.875, -2.53, -12.096], [-4.443, -3.75, -10.686], [-1.202, -10.654, -10.752], [0.114, -4.474, -10.633], [-0.768, -7.495, -10.498], [-1.624, -1.012, -10.377], [-1.977, -3.902, -10.359], [1.365, -8.108, -10.284], [1.197, -6.606, -10.12], [-1.339, -3.81, -9.021], [-1.128, -1.202, -8.994], [-3.395, -6.322, -8.89], [-1.711, -6.314, -8.88], [1.725, -8.708, -8.832], [-1.673, -8.836, -8.834], [-3.304, -8.824, -8.769], [-3.915, -3.796, -8.749], [-1.699, -11.342, -8.775], [-1.267, -2.519, -8.158], [-1.326, -5.043, -8.092], [1.306, -10.038, -8.086], [-1.322, -7.556, -8.009], [-3.734, -5.062, -8.02], [-3.676, -7.556, -8.008], [-3.841, -2.524, -7.993], [-1.338, -10.08, -7.975], [1.386, -7.532, -7.923], [0.004, -5.058, -7.205], [-0.006, -10.054, -7.198], [0.016, -7.548, -7.173], [-2.528, -2.493, -7.178], [-0.014, -2.556, -7.174], [-2.516, -5.005, -7.094], [2.492, -10.096, -7.068], [-2.509, -7.549, -7.023], [-2.499, -10.067, -6.976], [-0.01, -3.793, -6.278], [0.009, -11.322, -6.274], [0.005, -8.809, -6.265], [0.003, -6.292, -6.27], [-2.516, -3.758, -6.246], [-0.018, -1.285, -6.237], [-2.511, -6.276, -6.201], [-2.514, -11.346, -6.173], [-2.505, -8.804, -6.152], [-1.258, -3.775, -5.358], [-1.266, -1.269, -5.351], [-3.785, -6.294, -5.346], [-3.779, -3.778, -5.349], [-1.248, -6.284, -5.342], [-1.244, -11.337, -5.334], [1.249, -6.289, -5.327], [1.252, -8.817, -5.332], [-1.24, -8.805, -5.322], [-3.781, -5.036, -4.456], [-1.261, -2.522, -4.458], [-3.772, -2.521, -4.45], [1.252, -10.076, -4.452], [-1.255, -5.031, -4.456], [-1.246, -7.546, -4.446], [1.249, -5.033, -4.448], [1.249, -7.552, -4.446], [-1.247, -10.072, -4.446], [-2.518, -10.071, -3.561], [-2.518, -7.553, -3.561], [-2.518, -5.036, -3.561], [-2.518, -2.518, -3.561], [0.0, -10.071, -3.561], [0.0, -7.553, -3.561], [0.0, -5.036, -3.561], [0.0, -2.518, -3.561], [2.518, -10.071, -3.561], [-2.518, -8.812, -2.67], [-2.518, -6.294, -2.67], [-2.518, -3.777, -2.67], [-2.518, -1.259, -2.67], [0.0, -8.812, -2.67], [0.0, -6.294, -2.67], [0.0, -3.777, -2.67], [0.0, -1.259, -2.67], [-2.518, -11.33, -2.67], [-1.259, -11.33, -1.78], [-1.259, -8.812, -1.78], [-1.259, -6.294, -1.78], [-1.259, -3.777, -1.78], [-1.259, -1.259, -1.78], [1.259, -8.812, -1.78], [1.259, -6.294, -1.78], [-3.777, -6.294, -1.78], [-3.777, -3.777, -1.78], [-1.259, -10.071, -0.89], [-1.259, -7.553, -0.89], [-1.259, -5.036, -0.89], [-1.259, -2.518, -0.89], [1.259, -10.071, -0.89], [1.259, -7.553, -0.89], [1.259, -5.036, -0.89], [-3.777, -5.036, -0.89], [-3.777, -2.518, -0.89], [-2.518, -2.518, 0.0], [0.0, -10.071, 0.0], [0.0, -7.553, 0.0], [0.0, -5.036, 0.0], [0.0, -2.518, 0.0], [2.518, -10.071, 0.0], [-2.518, -10.071, 0.0], [-2.518, -7.553, 0.0], [-2.518, -5.036, 0.0], [0.0, -11.33, 0.89], [0.0, -8.812, 0.89], [0.0, -6.294, 0.89], [0.0, -3.777, 0.89], [0.0, -1.259, 0.89], [-2.518, -11.33, 0.89], [-2.518, -8.812, 0.89], [-2.518, -6.294, 0.89], [-2.518, -3.777, 0.89], [-1.259, -3.777, 1.78], [-1.259, -1.259, 1.78], [1.259, -8.812, 1.78], [1.259, -6.294, 1.78], [-3.777, -6.294, 1.78], [-3.777, -3.777, 1.78], [-1.259, -11.33, 1.78], [-1.259, -8.812, 1.78], [-1.259, -6.294, 1.78], [-1.259, -2.518, 2.67], [1.259, -10.071, 2.67], [1.259, -7.553, 2.67], [1.259, -5.036, 2.67], [-3.777, -5.036, 2.67], [-3.777, -2.518, 2.67], [-1.259, -10.071, 2.67], [-1.259, -7.553, 2.67], [-1.259, -5.036, 2.67], [0.0, -5.036, 3.561], [0.0, -2.518, 3.561], [2.518, -10.071, 3.561], [-2.518, -10.071, 3.561], [-2.518, -7.553, 3.561], [-2.518, -5.036, 3.561], [-2.518, -2.518, 3.561], [0.0, -10.071, 3.561], [0.0, -7.553, 3.561], [0.004, -6.294, 4.441], [-0.005, -3.771, 4.447], [0.002, -8.818, 4.447], [-2.515, -1.266, 4.454], [-2.515, -11.33, 4.453], [-2.518, -6.291, 4.452], [-0.003, -1.256, 4.456], [-2.52, -8.81, 4.45], [-2.52, -3.777, 4.458], [-1.251, -8.813, 5.33], [-3.794, -6.289, 5.336], [1.249, -6.295, 5.338], [-1.254, -11.334, 5.343], [-1.24, -6.289, 5.329], [-1.258, -1.26, 5.354], [-1.253, -3.772, 5.347], [1.257, -8.817, 5.34], [-3.787, -3.777, 5.351], [-1.241, -7.546, 6.207], [1.247, -5.025, 6.216], [1.252, -7.563, 6.228], [-1.246, -10.074, 6.221], [-1.245, -5.032, 6.225], [-3.786, -2.521, 6.245], [1.256, -10.073, 6.244], [-3.794, -5.037, 6.239], [-1.258, -2.514, 6.254], [-2.507, -7.546, 7.038], [-2.512, -5.033, 7.071], [-2.512, -10.094, 7.072], [-2.52, -2.503, 7.122], [0.011, -10.048, 7.142], [0.002, -7.539, 7.153], [-0.021, -0.033, 7.153], [-0.002, -5.026, 7.164], [-0.017, -2.529, 7.194], [-2.497, -8.811, 7.857], [-2.51, -6.292, 7.908], [-2.526, -3.79, 7.946], [-2.53, -11.38, 7.999], [-0.017, -11.267, 8.025], [0.018, -6.281, 8.063], [-0.004, -8.78, 8.073], [-0.012, -1.29, 8.12], [-0.009, -3.786, 8.118], [1.392, -6.277, 8.807], [-1.332, -8.814, 8.845], [-1.285, -11.331, 8.866], [-3.677, -6.303, 8.904], [-3.713, -3.808, 8.911], [-1.322, -6.299, 8.899], [-1.375, -3.802, 8.969], [1.293, -8.783, 9.01], [-1.341, -1.233, 9.059], [-1.684, -10.069, 9.642], [-3.437, -2.522, 9.653], [-3.297, -7.576, 9.644], [-1.661, -7.583, 9.707], [1.756, -7.448, 9.727], [-1.716, -5.066, 9.784], [-3.386, -5.074, 9.786], [-1.833, -2.544, 9.82], [1.239, -10.006, 9.92], [1.202, -5.363, 10.978], [1.422, -6.842, 11.185], [1.065, -9.876, 11.347], [-1.915, -2.734, 11.374], [-0.72, -6.329, 11.394], [0.083, -3.32, 11.589], [-4.292, -2.57, 11.637], [-1.099, -9.527, 11.619], [1.262, -8.261, 12.925], [0.436, -1.671, 12.955], [-1.744, -1.289, 12.945], [-1.497, -11.079, 13.041], [-0.933, -7.904, 12.993], [-2.435, -4.498, 12.923], [-0.302, -4.784, 13.077], [-3.138, -7.689, 13.025], [-0.694, -6.318, 14.552], [0.18, -3.216, 14.59], [-2.779, -6.036, 14.566], [-1.078, -9.54, 14.607], [-4.42, -2.545, 14.629], [1.031, -9.797, 14.602], [-1.507, -11.08, 16.165], [-0.257, -4.778, 16.17], [0.388, -1.63, 16.172], [-0.882, -7.933, 16.17], [-2.441, -4.517, 16.274], [1.33, -8.289, 16.266], [-1.819, -1.251, 16.256], [-3.106, -7.572, 16.269], [-1.209, -9.466, 17.661], [0.04, -3.142, 17.65], [-4.331, -2.617, 17.666], [-0.569, -6.41, 17.645], [1.003, -9.811, 17.756], [-2.779, -6.039, 17.754], [-2.145, -2.893, 17.767], [1.628, -6.677, 17.767], [1.187, -8.221, 19.349], [-2.592, -4.445, 19.347], [-1.716, -1.338, 19.351], [-2.967, -7.627, 19.294], [-0.895, -7.926, 19.315], [0.368, -1.636, 19.324]]}}], "run_times": ["structure search with the learned potential PET-MAD, 7 runs (187 to 266 atoms): 1,175 to 1,709 s each on 16 vCPUs (AMD EPYC).", "r²SCAN relaxation in our DFT code, 2 runs (238 to 266 atoms): 373 to 474 s each on 16 vCPUs (AMD EPYC, Intel Xeon).", "r²SCAN single point in our DFT code (238 atoms): 596 s on 16 vCPUs (AMD EPYC).", "r²SCAN single point in our DFT code (266 atoms): 299 s on 16 vCPUs (AMD EPYC)."]}